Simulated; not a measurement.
{"subject": "Diffusion of one Cu adatom on Cu(100) with Ru in a quarter of its top layer", "series": ["Adatoms on Cu(100) with Ru in a quarter of its top layer, in which the adatom changes", "Cu adatoms on Cu(100), with a solute in a quarter of its top layer, in which the solute changes"], "substrate": "The cell has Cu₇₆Ru₄ and one adatom, in 10.08 × 10.08 Å at 90°, and is 22.6 Å high. It was cut from the fcc crystal (a = 3.564 Å in PBEsol), with close-packed rows along x, and its lowest 32 atoms are held. The added element's arrangement is a chosen model, p(2×2), and wasn't compared with others, such as mixed, clustered or misfitted ones. The clean slab was relaxed in each semilocal method, also from one random shake, which found nothing lower by over 0.02 eV. No other reconstruction was tried, whatever the real face does.", "method": {"PBEsol": "Plane-wave PAW in the DFT code, with a cutoff of 420 eV (the middle of a smooth one), 3 × 3 k-points centred on Γ, Gaussian smearing of 0.15 eV extrapolated to zero, and a dipole correction. Sites and saddles were run without spin, unless a test of each found a lower magnetic state. Each site and saddle is converged to 0.03 eV/Å on DFT's own forces, and each saddle's DFT curvature along its path is negative or nearly zero, unless a doubt says otherwise. Forces had an SCF tolerance of 1e-6 eV an atom, which is looser than the default. Each energy had the default, and the program's search for lower electronic states. In a magnetic slab that search keeps the order of the slab's moments.", "r²SCAN+rVV10": "Converged in the same way at its own lattice constant (-0.1%), with a cutoff of 450 eV. PBEsol's points didn't give its barriers, so it had a search of its own, from those paths.", "RPBE": "Converged in the same way at its own lattice constant (+3.1%), with a cutoff of 420 eV. Its points began at PBEsol's, and it had no search of its own for other sites or paths.", "search": "The learned potential PET-MAD-S v1.6.0, corrected to this case's 16 PBEsol points, proposed the structures. From 9 unlike places it found 1 site and traced 2 paths between sites, and 4 exchanges with one surface atom, of which DFT followed the lowest if it came within about 0.6 eV of the hops. Every energy here is DFT's, but which sites a saddle joins, and the stability of each point in other directions, rest on that corrected potential.", "left_out": "The energies have no zero-point or thermal part, and no spin–orbit coupling. The cell is neutral, and the surface has no defects but those named."}, "known_errors": ["No measurement on a strained, capped, alloyed or partly covered metal was compared. Against 87 measured barriers on flat faces, mostly of metals, r²SCAN+rVV10's median error is 26% (0.08 eV), more often too high than too low, which misses our mark of 20%. Between cases that share an adatom or a substrate and differ by over 0.1 eV, it has the right order in 169 of 186 pairs, with a mean error of 47% of the mean difference. The measurements have errors too, and those of different laboratories sometimes differ severalfold. On the 67 that all three have, the median errors are 25% in r²SCAN+rVV10, 26% in PBEsol and 19% in RPBE.", "Against 26 measured adsorption energies of metal atoms, nearly all on metals, r²SCAN+rVV10's median error is 26% (0.53 eV; always guessing the measured median gives 15%), and it binds too strongly in 21. That misses our mark of 10%.", "A harder search from other starts, begun on another potential, was made for 24 random cases of this sort. It changed none of 31 barriers by over 0.03 eV, and 2 more had a value in only one of the searches. Rearranged structures are only met by chance, and it met one over 0.1 eV below the usual search's lowest in 1 of those cases. In one its lowest site was 1.6 eV (20%) higher.", "In 15 random cases on flat metals, two more layers with a finer k-mesh and more vacuum changed barriers by a mean of 0.01 eV (2% of their mean size) and at most 0.03 eV, and adsorption energies by a mean of 0.04 eV (1% or less of their mean size) and at most 0.14 eV. In 1 case the larger cell gave no barrier. In one more the two cells' lowest sites were unlike structures, 2.8 eV apart.", "In 11 random cases on flat metals, a wider cell changed barriers by a mean of 0.01 eV (3% of their mean size) and at most 0.07 eV, and adsorption energies by a mean of 0.04 eV (1% of their mean size) and at most 0.11 eV. In one more the two cells' lowest sites were unlike structures, 1.1 eV apart."], "meanings": "An adsorption energy is from the clean slab and the free atom, and is negative where the atom binds. A barrier for hopping is the highest saddle on the lowest route that was found from the adatom's lowest site to a copy of it, less that site's energy. A structure counts as rearranged, and not as a site, if an atom of the slab has left its place, or if the adatom lies over 2 Å below where it would touch the slab from above (by covalent radii). In an exchange the adatom takes a surface atom's place, and that atom becomes the adatom. Its barrier also counts from the lowest site.", "doubts": ["Some of these results are doubtful; see the notes after them."], "energies_eV": {"barrier for hopping, in the easiest direction": {"PBEsol": 0.625, "r²SCAN+rVV10": 0.583, "RPBE": 0.553}, "barrier for exchange with a surface atom": {"PBEsol": 0.812, "r²SCAN+rVV10": 0.808, "RPBE": 0.659}, "adsorption energy": {"PBEsol": -3.644, "r²SCAN+rVV10": -3.611, "RPBE": -2.742}}, "agreement_between_methods": ["The barrier for hopping spans 0.072 eV among these 3 methods, or 12% of their mean size.", "The adsorption energy spans 0.902 eV among these 3 methods, or 27% of their mean size.", "Of the easiest hop and exchange, the easiest hop is lower in PBEsol, r²SCAN+rVV10 and RPBE.", "They agree on the sign of each energy that more than one of them gives."], "rates_per_second": {"about": "At 25, 100, 250 and 400 °C, for crossing one copy of that saddle from the site that its barrier counts from, by transition-state theory with no tunnelling or recrossing. Every method takes PBEsol's prefactors, which treat the adatom alone, on a held slab, as a quantum harmonic oscillator. The prefactors haven't been checked against measurements, and an error of 0.1 eV in a barrier changes a rate 49-fold at 25 °C and 5.6-fold at 400 °C.", "hopping, in the easiest direction": {"prefactor": "3.6e12, 3.5e12, 3.5e12, 3.5e12 (from vibrations of 3.5, 4.0 and 5.4 THz at the site, and 3.8 and 5.8 THz across the saddle)", "PBEsol": "9.7e1, 1.3e4, 3.4e6, 7.4e7", "r²SCAN+rVV10": "5.0e2, 4.7e4, 8.5e6, 1.5e8", "RPBE": "1.6e3, 1.2e5, 1.7e7, 2.5e8", "fastest_over_slowest": "16, 9.4, 4.9, 3.5"}, "exchange with a surface atom": {"prefactor": "3.6e12, 3.5e12, 3.5e12, 3.5e12 (assumed to be that for hopping in the easiest direction, so these rates may be tenfold off or more)", "PBEsol": "6.7e-2, 3.8e1, 5.3e4, 2.9e6", "r²SCAN+rVV10": "7.8e-2, 4.3e1, 5.8e4, 3.1e6", "RPBE": "2.6e1, 4.4e3, 1.6e6, 4.1e7", "fastest_over_slowest": "3.9e2, 1.2e2, 30, 14"}}, "routes_in_PBEsol": {"barrier for hopping, in the easiest direction": "Routes of this height span the whole plane. On the corrected potential one of them has 2 moves, of 2.4 and 2.6 Å, and advances by (0.0, -5.0) Å.", "barrier for exchange with a surface atom": "On the corrected potential the Cu atom that is pushed out ends 3.5 Å from where the adatom was."}, "sites_and_saddles_in_PBEsol": {"lowest site": {"place": "a fourfold hollow", "nearest_neighbours_A": "1 Cu at 2.39, 2 Cu at 2.41, 1 Ru at 2.43", "height_over_the_clean_slab's_outermost_atom_A": 1.56, "most_displaced_atom_of_the_slab": "Cu, by 0.07 Å", "adatom's_Bader_charge_e": 0.03, "adatom's_Hirshfeld_moment_muB": 0.0, "change_in_the_work_function_eV": -0.2, "atoms_around_the_adatom_A": "Cu 0.00 0.00 0.00; Cu 1.27 -1.26 -1.58; Cu 1.25 1.32 -1.58; Cu -1.32 -1.25 -1.58; Ru -1.32 1.31 -1.56; Cu -0.04 0.04 -3.34; Cu -0.04 -2.48 -3.36; Cu 2.48 0.04 -3.36"}, "saddle of the hop": {"energy_over_the_lowest_site_eV": 0.625, "place": "0.2 Å from a bridge", "nearest_neighbours_A": "1 Cu at 2.24, 1 Cu at 2.32", "height_over_the_clean_slab's_outermost_atom_A": 1.69, "most_displaced_atom_of_the_slab": "Cu, by 0.21 Å", "adatom's_Bader_charge_e": 0.06, "adatom's_Hirshfeld_moment_muB": 0.0, "change_in_the_work_function_eV": -0.27, "adatom's_rough_share_of_the_motion_along_the_path": 0.92, "atoms_around_the_adatom_A": "Cu 0.00 0.00 0.00; Cu -1.19 0.00 -1.90; Cu 1.49 0.00 -1.77; Ru -1.01 2.47 -1.64; Ru -1.01 -2.47 -1.64; Cu 1.49 2.50 -1.70; Cu 1.49 -2.50 -1.70; Cu 0.21 -1.28 -3.51; Cu 0.21 1.27 -3.51; Cu -3.64 0.00 -1.73"}, "saddle of the exchange": {"energy_over_the_lowest_site_eV": 0.812, "nearest_neighbours_A": "1 Cu at 2.28, 1 Cu at 2.29, 1 Cu at 2.31, 1 Ru at 2.53, 1 Cu at 2.70", "height_over_the_clean_slab's_outermost_atom_A": 0.93, "most_displaced_atom_of_the_slab": "Cu, by 1.50 Å, with its neighbours 2 Cu at 2.29, 1 Cu at 2.31, 1 Ru at 2.53, 1 Cu at 2.70 Å", "adatom's_Bader_charge_e": 0.0, "adatom's_Hirshfeld_moment_muB": 0.0, "change_in_the_work_function_eV": 0.01, "adatom's_rough_share_of_the_motion_along_the_path": 0.45, "atoms_around_the_adatom_A": "Cu 0.00 0.00 0.00; Cu 1.85 -0.91 -0.99; Cu -0.91 1.85 -0.99; Cu -1.63 -1.63 0.00; Ru 1.67 1.67 -0.90; Cu 0.40 0.40 -2.64; Cu 0.46 -2.09 -2.69; Cu -2.09 0.46 -2.69; Cu -0.73 -3.48 -0.99; Cu -3.48 -0.73 -0.99; Cu -2.03 -2.03 -2.64; Ru 1.76 -3.39 -0.93; Ru -3.39 1.76 -0.93; Cu 0.44 2.94 -2.74; Cu 2.94 0.44 -2.74"}}, "in_the_other_searches": {"r²SCAN+rVV10": {"lowest site": {"place": "a fourfold hollow", "nearest_neighbours_A": "1 Cu at 2.37, 2 Cu at 2.41, 1 Ru at 2.45", "size_of_the_adatom's_moment_muB": 0.07}, "saddle of the easiest hop": {"place": "0.2 Å from a bridge", "nearest_neighbours_A": "1 Cu at 2.31, 1 Ru at 2.38", "size_of_the_adatom's_moment_muB": 0.05}}}, "clean_surface": {"work_function_eV": {"PBEsol": 4.93, "r²SCAN+rVV10": 4.81, "RPBE": 4.58}, "top_layer's_d_band_centre_from_the_Fermi_level_eV": {"PBEsol": {"Cu": -2.27, "Ru": -0.93}}, "largest_Hirshfeld_moment_of_an_atom_muB": {"PBEsol": 0.0, "r²SCAN+rVV10": 1.46, "RPBE": 0.95}}, "free_atom": {"moment_muB": {"PBEsol": 1.0, "r²SCAN+rVV10": 1.0, "RPBE": 1.0}}, "notes_on_the_results": {"doubts": ["The clean slab is magnetic in r²SCAN+rVV10 (up to 1.46 μB on an atom) and RPBE (up to 0.95 μB on an atom), but not in PBEsol. That magnetism may be an error of the functional, which its values then carry."]}, "run_times": ["r²SCAN+rVV10 relaxation of a bulk metal in the DFT code (1 atoms): 8 s on 8 vCPUs (AMD EPYC).", "r²SCAN+rVV10 relaxation of a clean slab (80 atoms): 1,032 s on 16 vCPUs (AMD EPYC).", "PBEsol relaxation of a bulk metal in the DFT code (1 atoms): 7 s on 8 vCPUs (AMD EPYC).", "PBEsol relaxation of a clean slab, 2 runs (80 atoms): 104 to 1,097 s each on 16 vCPUs (AMD EPYC).", "search for sites and paths on the learned potential PET-MAD-S v1.6.0 (81 atoms): 275 s on 8 vCPUs (AMD EPYC).", "PBEsol single points that steer the search in the DFT code, 3 runs (81 atoms): 64 to 230 s each on 16 vCPUs (AMD EPYC).", "search for sites and paths on the learned potential PET-MAD-S v1.6.0, corrected to the DFT points so far, 5 runs (81 atoms): 296 to 1,146 s each on 8 vCPUs (AMD EPYC).", "PBEsol points that settle a minimum, and its search for lower states, in the DFT code (81 atoms): 1,056 s on 16 vCPUs (AMD EPYC).", "PBEsol points that settle a saddle, and its search for lower states, in the DFT code, 3 runs (81 atoms): 1,091 to 1,249 s each on 16 vCPUs (AMD EPYC).", "PBEsol single point of a clean slab, with the search for lower states, in the DFT code (80 atoms): 1,073 s on 16 vCPUs (AMD EPYC).", "PBEsol states of a free atom in the DFT code (1 atoms): 11 s on 8 vCPUs (AMD EPYC).", "PBEsol single points for the adatom's vibrations in the DFT code, 2 runs (81 atoms): 240 to 280 s each on 16 vCPUs (AMD EPYC, Intel Xeon).", "r²SCAN+rVV10 single point of a clean slab, with the search for lower states, in the DFT code (80 atoms): 2,014 s on 16 vCPUs (AMD EPYC).", "r²SCAN+rVV10 states of a free atom in the DFT code (1 atoms): 31 s on 8 vCPUs (AMD EPYC).", "r²SCAN+rVV10 points that settle a minimum, and its search for lower states, in the DFT code, 2 runs (81 atoms): 1,265 to 1,568 s each on 16 vCPUs (AMD EPYC, Intel Xeon).", "r²SCAN+rVV10 points that settle a saddle, and its search for lower states, in the DFT code, 3 runs (81 atoms): 1,581 to 3,765 s each on 16 vCPUs (AMD EPYC, Intel Xeon).", "r²SCAN+rVV10 single points that steer the search in the DFT code, 5 runs (81 atoms): 170 to 386 s each on 16 vCPUs (AMD EPYC).", "RPBE relaxation of a bulk metal in the DFT code (1 atoms): 6 s on 8 vCPUs (AMD EPYC).", "RPBE relaxation of a clean slab, 2 runs (80 atoms): 112 to 967 s each on 16 vCPUs (AMD EPYC).", "RPBE single point of a clean slab, with the search for lower states, in the DFT code (80 atoms): 1,193 s on 16 vCPUs (AMD EPYC).", "RPBE states of a free atom in the DFT code (1 atoms): 11 s on 8 vCPUs (AMD EPYC).", "RPBE points that settle a minimum, and its search for lower states, in the DFT code (81 atoms): 1,607 s on 16 vCPUs (AMD EPYC).", "RPBE points that settle a saddle, and its search for lower states, in the DFT code, 3 runs (81 atoms): 1,159 to 1,474 s each on 16 vCPUs (AMD EPYC)."]}